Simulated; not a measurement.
{"formula": "Y2WO6", "space_group": "P2/c", "property": "core-level binding energy in X-ray photoemission", "of": {"line": "W 4f7/2"}, "method": {"name": "HSE06 without the valence electrons' spin–orbit coupling, with a core electron taken out of one atom in a supercell of 72 atoms, and the valence electrons relaxed (ΔSCF)", "program": "dft", "known_error": "In our tests without moments, this calculation in HSE06 put 15 measured lines of elements past Ti too low by 0.4 to 2.8 eV, so only differences between one element's crystals should be set against measurements."}, "notes": ["The hole leaves the supercell charged. The DFT code adds 0.47 eV for its periodic images, with the electrons' permittivity of 4.3 to 4.7 that it gives in r²SCAN.", "Counted from the valence band's top, an energy tells as much of that top as of the atom's charge, and a spectrum that is counted from the Fermi level would lie higher.", "The energies are the calculation's own, with no measured line to set their scale. In the supercell, the DFT code's search for a lower state of the electrons was off. Satellites, vibrations and surfaces are left out.", "The remaining notes are on the crystal's structure and ground state.", "In a wide-gap oxide of Ti, V, Nb, Ta, Mo or W, the gap in r²SCAN is typically 0 to 15% below the measured edge of absorption, by our tests."], "structure": {"cell": {"a": 7.621, "b": 5.339, "c": 11.363, "beta": 104.45}, "sites": [["Y", "2e", 0, 0.182, 0.25], ["Y", "2f", 0.5, 0.2374, 0.25], ["Y", "4g", 0.2985, 0.3113, 0.9222], ["W", "4g", 0.221, 0.2469, 0.613], ["O", "4g", 0.0094, 0.1418, 0.8883], ["O", "4g", 0.1346, 0.3482, 0.4525], ["O", "4g", 0.2103, 0.4872, 0.2281], ["O", "4g", 0.2849, 0.037, 0.7712], ["O", "4g", 0.3516, 0.0208, 0.0702], ["O", "4g", 0.437, 0.4627, 0.6036]], "relaxed_in": "r²SCAN", "starting_structure": "a calculated one from the Materials Project"}, "values": {"binding_energy_from_the_valence_band_top_eV": 32.45, "counted_from": "the valence band's top"}, "ground_state": {"method": "r²SCAN", "program": "dft", "energy_above_hull_meV_per_atom": 0, "magnetic_order": "none"}, "notes_on_the_results": {"notes": ["The same calculation in plain r²SCAN gives 33.46 eV. Part of that difference is the core's own, and alike in all of the element's crystals."]}, "run_times": {"this_property": ["HSE06 single point (36 atoms, 18 k-points): 43 s on 16 vCPUs (AMD EPYC).", "r²SCAN DFPT permittivity and Born charges with their ground state (36 atoms, 18 k-points, further k-points of its own for the field's response): 28 s on 16 vCPUs (AMD EPYC).", "pydefect, image-charge correction: 2 s on 4 vCPUs (AMD EPYC).", "HSE06 ΔSCF core-level binding energy from a ground state and a spin-polarised core-hole run (72 atoms, 9 k-points): 26 min on 32 vCPUs (AMD EPYC).", "r²SCAN single point (36 atoms, 18 k-points): 14 s on 4 vCPUs (AMD EPYC).", "r²SCAN ΔSCF core-level binding energy from a ground state and a spin-polarised core-hole run (72 atoms, 9 k-points): 1.9 min on 16 vCPUs (AMD EPYC).", "Together these used 15 vCPU-hours."]}}